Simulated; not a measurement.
{"formula": "CaY3As4", "space_group": "P2/c", "property": "electric field gradients and quadrupole couplings", "method": {"name": "r²SCAN+rVV10", "program": "dft", "known_error": "In our tests on 74 crystals, 83 quadrupole couplings of various elements lay typically 10% from the measured ones, and within 25% four times in five, though small ones can be far off."}, "notes": ["The gradients are for atoms at rest. Vzz is the tensor's principal value of largest size. A coupling is the size of eQVzz/h, for the isotope's tabulated quadrupole moment Q (Stone, IAEA, INDC(NDS)-0833, 2021). A site's number counts its element's sites in the structure's order."], "caution": "Some of these results are doubtful; see the notes after them.", "values": {"sites": {"Ca": {"Vzz_1e21_V_per_m2": 0.09, "asymmetry": 0.09, "isotope": "43Ca", "quadrupole_coupling_size_MHz": 0.084, "highest_NQR_line_MHz": 0.018}, "Y1": {"Vzz_1e21_V_per_m2": -0.14, "asymmetry": 0.39}, "Y2": {"Vzz_1e21_V_per_m2": 2.29, "asymmetry": 0.01}, "Y3": {"Vzz_1e21_V_per_m2": -2.37, "asymmetry": 0.13}, "As1": {"Vzz_1e21_V_per_m2": -0.82, "asymmetry": 0.72, "Vzz_axis": "towards a neighbouring Y", "isotope": "75As", "quadrupole_coupling_size_MHz": 6.17, "highest_NQR_line_MHz": 3.34}, "As2": {"Vzz_1e21_V_per_m2": 0.75, "asymmetry": 0.99, "isotope": "75As", "quadrupole_coupling_size_MHz": 5.65, "highest_NQR_line_MHz": 3.25}}}, "structure": {"cell": {"a": 7.153, "b": 8.271, "c": 7.142, "beta": 109.56}, "sites": [["Ca", "2e", 0, 0.1236, 0.25], ["Y", "2e", 0, 0.6263, 0.25], ["Y", "2f", 0.5, 0.3742, 0.25], ["Y", "2f", 0.5, 0.8762, 0.25], ["As", "4g", 0.2518, 0.3787, 0.5036], ["As", "4g", 0.2574, 0.1292, 0.999]], "relaxed_in": "r²SCAN+rVV10", "starting_structure": "a calculated one from the Alexandria database"}, "ground_state": {"method": "r²SCAN+rVV10", "program": "dft", "energy_above_hull_meV_per_atom": 60, "magnetic_order": "none"}, "notes_on_the_results": {"notes": ["At As1, a coarser mesh of k-points changes the gradient by 5%.", "At As2, a coarser mesh of k-points changes the gradient by 12%.", "By Löwdin's projections, As1's p orbital along the axis of Vzz holds 1.36 electrons, and the two across it 1.34 each on average; As2's p orbital along the axis of Vzz holds 1.34 electrons, and the two across it 1.36 each on average. These counts move charge from anions to cations, so they compare only between sites with like neighbours, and to about 0.03 electron. In our tests an imbalance of under 0.2 electron followed the gradient poorly.", "At Ca, Y1, Y2 and Y3, a coarser mesh of k-points may change the gradient by up to a quarter, or by 0.04 × 10²¹ V/m² where it is small.", "Where the asymmetry is near 1, Vzz's sign and axis say little."]}, "run_times": {"this_property": ["r²SCAN+rVV10 single point with electric field gradients, 2 runs (16 atoms): 29 s (210 k-points) and 53 s (480 k-points) on 16 vCPUs (Intel Xeon).", "r²SCAN+rVV10 single point (16 atoms, 210 k-points): 42 s on 16 vCPUs (Intel Xeon).", "Together these used 33 vCPU-minutes."]}}